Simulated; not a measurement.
{"formula": "Fr3NpF7", "space_group": "Cm", "property": "Mössbauer parameters", "of": {"nucleus": "237Np"}, "method": {"name": "r²SCAN", "program": "dft", "known_error": "In our tests its isomer shifts missed 6 measured ones by 6 mm/s on average, of a range of 92."}, "notes": ["The parameters are for atoms at rest. They are calculated with harder PAW data than usual. Velocities are for the γ ray of 59.54 keV. They are calculated without the U, on the structure and in the magnetic order that r²SCAN+U gave. The coupling is eQVzz, for the ground level's tabulated quadrupole moment Q of +3886 mb (Stone, IAEA, INDC(NDS)-0833, 2021).", "The isomer shift is against NpAl₂, from the density at the nucleus by a straight line that is fitted to the measured shifts of 6 sites. So few sites, of which only one is in a metal, make the known error itself unsure. The one of Np(VI) was missed by 16 mm/s when it was left out of the fit. We haven't compared this nucleus's calculated couplings with measured ones.", "Spin–orbit coupling is left out, which can move the gradients at and beside Np. In our tests it moved some heavy elements' by next to nothing, and Bi's in Bi₂Se₃ by over half.", "The gradients are those of the magnetic state, whose order, uneven filling of the orbitals or slight distortion can give a site a gradient or an asymmetry that the structure's symmetry forbids.", "The remaining notes are on the crystal's structure and ground state.", "Nearly all the compounds of Fr from which the hull is built are copies of like elements' compounds, so a missing competing phase is likelier than usual.", "The ground state's moments on neptunium are the spins alone, without the orbital moments that spin–orbit coupling brings. The real moments on neptunium, and their order, may be quite different, or they may vanish.", "With spin–orbit coupling a gap in r²SCAN+U is usually too narrow, so it needn't be nearer the real one than the gap without.", "r²SCAN+U can choose the wrong magnetic order, or give one to a crystal that really has none."], "caution": "The crystal's structure or ground state is in some doubt; see the notes after the results.", "values": {"sites": {"Np": {"isomer_shift_mm_per_s": -6, "quadrupole_coupling_mm_per_s": null}}}, "structure": {"cell": {"a": 9.615, "b": 9.138, "c": 7.788, "beta": 124.09}, "sites": [["Fr", "2a", 0, 0, 0], ["Fr", "4b", 0.0011, 0.2599, 0.4967], ["Np", "2a", 0.5426, 0, 0.0274], ["F", "2a", 0.3786, 0, 0.1443], ["F", "2a", 0.6317, 0, 0.8169], ["F", "2a", 0.8327, 0, 0.2301], ["F", "4b", 0.1286, 0.297, 0.2227], ["F", "4b", 0.3757, 0.1668, 0.7969]], "relaxed_in": "r²SCAN+U (U = 1 eV on Np)", "starting_structure": "a guess, made by putting other elements into another crystal's structure, with its cell estimated from like compounds, by learned potentials and a fit to DFT's volumes"}, "ground_state": {"method": "r²SCAN+U", "program": "dft", "energy_above_hull_meV_per_atom": 0, "magnetic_order": "ferromagnetic", "kind_of_order_is_decided_in_this_method": false}, "notes_on_the_results": {"notes": ["At Np the calculation gives a quadrupole coupling eQVzz of +1.14 mm/s, from Vzz = +0.58 at 64° to its shortest bond (to F) and η = 0.39, with Vzz in 10²¹ V/m².", "No quadrupole coupling is given as a value, since the f shell may be partly filled, and this calculation can't be relied on for which of its orbitals are filled.", "No hyperfine field is given, since at Np it usually comes mostly from the 5f electrons' orbital moment, which needs spin–orbit coupling.", "The remaining notes are on the crystal's structure and ground state.", "The magnetic order is undecided, since the lowest states are too close to rank with confidence.", "The electrons with a U may settle in several states, and this is the lowest that a search found in this cell."]}, "run_times": {"this_property": ["r²SCAN single point (11 atoms, 32 k-points, spin-polarised): 98 s on 4 vCPUs (Intel Xeon).", "r²SCAN single point (11 atoms, 128 k-points, spin-polarised): 44 s on 16 vCPUs (Intel Xeon).", "r²SCAN single point with electric field gradients (11 atoms, 128 k-points, spin-polarised, 800 eV cutoff): 2.4 min on 16 vCPUs (Intel Xeon).", "Together these used 56 vCPU-minutes."]}}